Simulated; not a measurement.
{"formula": "NiNb2O6", "space_group": "P-1", "property": "band gap and magnetic moments under pressure", "method": {"name": "r²SCAN+U (U = 2.4 eV on Ni), from cells of slightly less and more volume with the shape and atoms relaxed, at 0 K", "program": "dft", "known_error": "In our tests of r²SCAN on nine mostly stiff crystals without moments, the gap's dE/d ln V was on average 1.0 eV from the measured one and its dE/dP 7 meV per GPa, though a soft crystal's error per GPa can be many times that, and those tests say nothing of a magnet's slopes."}, "notes": ["The remaining notes are on the crystal's structure and ground state.", "In our tests on oxides of divalent Mn or Ni, the gap in r²SCAN with a U was mostly too narrow, by up to 1.8 eV.", "r²SCAN+U can choose the wrong magnetic order, or give one to a crystal that really has none."], "caution": "The crystal's structure or ground state is in some doubt; see the notes after the results.", "structure": {"cell": {"a": 5.011, "b": 7.447, "c": 9.219, "alpha": 102.29, "beta": 90.07, "gamma": 94.51}, "sites": [["Ni", "1a", 0, 0, 0], ["Ni", "2i", 0.0031, 0.9918, 0.3335], ["Nb", "2i", 0.1037, 0.5779, 0.7624], ["Nb", "2i", 0.4564, 0.7209, 0.1078], ["Nb", "2i", 0.4573, 0.7195, 0.4691], ["O", "2i", 0.1029, 0.8245, 0.8014], ["O", "2i", 0.1668, 0.8577, 0.4836], ["O", "2i", 0.1666, 0.8581, 0.1427], ["O", "2i", 0.2387, 0.5374, 0.2567], ["O", "2i", 0.2863, 0.5221, 0.5793], ["O", "2i", 0.288, 0.5251, 0.9273], ["O", "2i", 0.3304, 0.1595, 0.9964], ["O", "2i", 0.3337, 0.1636, 0.3823], ["O", "2i", 0.3404, 0.2121, 0.7]], "relaxed_in": "r²SCAN+U (U = 2.4 eV on Ni)", "starting_structure": "a guess, made by putting other elements into another crystal's structure, and relaxing or resizing it with learned potentials"}, "values": {"gap_slope_with_pressure_meV_per_GPa": -44.0, "gap_slope_with_log_volume_eV": 4.23, "least_direct_gap_slope_with_log_volume_eV": 3.89, "log_moment_slope_with_log_volume": -0.02, "hydrostatic_bulk_modulus_GPa": 96.1}, "ground_state": {"method": "r²SCAN+U", "program": "dft", "energy_above_hull_meV_per_atom": 79, "band_gap_eV": 3.16, "magnetic_order": "ferromagnetic", "kind_of_order_is_decided_in_this_method": false}, "notes_on_the_results": {"notes": ["With 2% less and more volume (steps of 0.02 in ln V), and the shape and atoms relaxed, in the same magnetic order, the pressure changes by +2.00 and −1.84 GPa, which is a bulk modulus of 96.1 GPa. Each 1% of volume changes a by 0.32%, b by 0.33% and c by 0.35%, and the angles too.", "The r²SCAN+U gap changes by −83 meV when squeezed and by +86 meV when stretched, so dE/d ln V is 4.23 eV and dE/dP is −44.0 meV per GPa.", "The least direct gap changes by −77 meV when squeezed and by +79 meV when stretched, so its dE/d ln V is 3.89 eV and its dE/dP is −40.4 meV per GPa.", "The integral of the spin density's size, which is 0.23 μB per atom, changes by +0.04% when squeezed and by −0.05% when stretched, so d ln m/d ln V is −0.02. The net moment doesn't change.", "The remaining notes are on the crystal's structure and ground state.", "The crystal lies 79 meV per atom above another structure of this formula, a measured one (COD 2002316) in space group Pbcn.", "The magnetic order is undecided, since the lowest states are too close to rank with confidence.", "The gap depends on the order: in r²SCAN+U and on the same k-points, another state, with opposed spins and no net moment, has a gap that is 0.07 eV wider."]}, "run_times": {"this_property": ["r²SCAN+U relaxation in a fixed cell, 9 runs (27 atoms, 120 k-points, spin-polarised): from 2.6 min (5 steps) to 4.5 min (6 steps) on 16 vCPUs (Intel Xeon), summing to 33 min.", "r²SCAN+U single point with band energies, 3 runs (27 atoms, 120 k-points, spin-polarised): from 62 s (bands at 39 k-points) to 86 s (bands at 70 k-points) on 16 vCPUs (Intel Xeon), summing to 3.7 min.", "Together these used 9.9 vCPU-hours."]}}